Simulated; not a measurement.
{"step": "SiHCH3* → SiCH3* + H*", "face": "C49-TiSi₂(021)", "about": "Part of a network of reactions for the thermal atomic layer deposition of TiSi2 on itself. The slab was cut from the crystal at rev-vdW-DF2's lattice (a = 3.537, b = 13.585, c = 3.572 Å), and is 8.6 Å thick, with its lowest 56% of atoms held and Si outermost. In rev-vdW-DF2 it had the lowest surface energy, by only 0.1%, of 34 endings of 9 low-index faces that aren't polar, each in its smallest cell, at chemical potentials midway between those of the film's equilibria with its two neighbouring solids. In rev-vdW-DF2's tests of this slab with Cl, CO and an adatom, a finer k-mesh than the energies' moved an energy of adsorption by up to 0.010 eV (0.7%), a wider cell (where the site was the same) by 0.01 eV (0.8%), and more held layers by 0.04 eV (3.3%), where the percentages are of those energies' mean size. By rev-vdW-DF2's static energies this ending would take up more Si even at the film's Si-poor limit, so a lone fragment here binds to a face that would probably be partly covered. The solid TiSi2 of a cycle's reactions is the usual form, against which this one's static energy is -0.015 eV an atom in rev-vdW-DF2. The film is taken to be this form of the crystal, though it may grow in another, or be amorphous.", "method": "Plane-wave PAW DFT in our DFT code. rev-vdW-DF2 made the structures and vibrations, from starts that learned potentials proposed, and r²SCAN+rVV10, optB88-vdW and RPBE are single points on those structures. optB88-vdW is close kin to rev-vdW-DF2, so their agreement shows little, and RPBE has no dispersion, so it binds large fragments too weakly. A star marks what is adsorbed. Each fragment is alone in its cell on a clean face, where a film that grows is crowded and rough. Energies are electronic, with no zero-point energy unless they say so. The slab is Ti30Si60, with its lowest 50 atoms held, in a cell of 1.36 nm² by 25 Å, with a dipole correction. Its k-mesh is 2×2 shifted for structures and 3×3 for energies, which are extrapolated from a Gaussian smearing of 0.2 eV. Each energy had a search for lower electronic states. rev-vdW-DF2's also tested for a magnet, and the other methods have spin only where it found one. Wavenumbers are with the slab held still, so by the reduced mass the stretch of a bond to one of its atoms is too low, by up to about half where that atom is much the lighter. Reactants and products are each at their lowest found, and apart, from runs that aren't among those timed here. Atoms count as bonded within 1.22 times the sum of their covalent radii plus 0.1 Å, and hollows of different stacking aren't told apart.", "search": "The learned potential PET-MAD began 18 scans and 40 guesses with the bonds half made, and refined the lowest, which it also tried at 24 other places. Another learned potential climbed from 32 copies of the lowest tops. DFT tried 4 of the lowest paths, and a lower one may exist. Moves between sites and conformers are taken to be faster than the step. One calculator jumped between all these structures, which is the likely cause of any warning on its trajectory's energy.", "known_errors": ["Against 15 barriers of small molecules on Ru, Rh, Ir and NiAl, derived from measurements (three are those of functionals that match molecular beams, one of them RPBE), the mean absolute error was 0.41 eV (46% of the mean size) in rev-vdW-DF2, 0.50 (55%) in r²SCAN+rVV10, 0.35 (39%) in optB88-vdW and 0.16 (18%) in RPBE. On average rev-vdW-DF2 put the 7 from the gas 0.56 eV (77%) too low, the 5 splittings on the surface 0.29 eV (31%) too low and the 3 recombinations 0.28 eV (22%) too high. In rev-vdW-DF2, 29 differences between them of over 0.2 eV (0.87 on average) were 58% off, and 86% had the right sign. So rev-vdW-DF2 missed our pass mark (0.2 eV and 25%, with differences under 50% off and 85% right in sign). RPBE met it. Trends between faces are barely tested. No measured case had a halogen, a precursor or a large ligand, or was on Mo or a silicide.", "A random 162 steps were searched again on PET-MAD alone, about three times as hard and from another seed. In rev-vdW-DF2 its top was over 0.1 eV lower (about 14% of a typical barrier) in 24, and that much higher in 11. Only 10 of the lower ones were converged saddles that lead to the products, and those were at most 0.5 eV lower.", "As a test of the program alone, VASP made r²SCAN+rVV10 single points on the same structures for 1099 steps of smaller fragments without spin. Its barriers differed from our DFT code's by a mean 0.004 eV (0.6% of their mean size), and by at most 0.03."], "outcome": "The top is a saddle that was converged on DFT's forces, with a negative curvature along its mode. DFT relaxations from its two sides gave the structures before and after it. Those could stop at 0.05 eV/Å, so either may be a shelf and no true minimum.", "top_above_the_reactants_eV": {"rev-vdW-DF2": 0.24, "r²SCAN+rVV10": 0.37, "optB88-vdW": 0.32, "RPBE": 0.24, "range": "0.13 eV, 44% of their mean size (0.13 eV without RPBE)"}, "reaction_energy_eV": {"rev-vdW-DF2": -0.45, "r²SCAN+rVV10": -0.46, "optB88-vdW": -0.38, "RPBE": -0.47, "range": "0.09 eV, 20% of their mean size (0.08 eV without RPBE)", "signs": "agree"}, "rates": {"about": "By transition-state theory, at kT/h over the highest in free energy of the top and the two sides, with no tunnelling, diffusion or count of equivalent paths. Where two fragments meet, a constant is per site, and is to be multiplied by both coverages. The adsorbate's atoms vibrate harmonically on a rigid slab, with imaginary modes and those under 50 cm⁻¹ raised to that, which understates the entropy of what is loosely bound.", "°C": [200, 300, 400], "forward": {"rev-vdW-DF2_zero_point_change_to_the_top_eV": -0.08, "rev-vdW-DF2_prefactor_over_the_top_at_300_°C_per_s": "2.4e+13", "log10_rate_constant_per_s": {"rev-vdW-DF2": [11.6, 12.0, 12.3], "r²SCAN+rVV10": [10.2, 10.9, 11.3], "optB88-vdW": [10.7, 11.3, 11.6], "RPBE": [11.7, 12.0, 12.3], "range": [1.5, 1.1, 1.0], "range_without_RPBE": [1.4, 1.1, 1.0]}}, "backward": {"rev-vdW-DF2_zero_point_change_to_the_top_eV": -0.05, "rev-vdW-DF2_prefactor_over_the_top_at_300_°C_per_s": "1.9e+13", "log10_rate_constant_per_s": {"rev-vdW-DF2": [6.5, 7.7, 8.6], "r²SCAN+rVV10": [5.0, 6.5, 7.5], "optB88-vdW": [6.3, 7.6, 8.5], "RPBE": [6.3, 7.6, 8.4], "range": [1.5, 1.2, 1.1], "range_without_RPBE": [1.5, 1.2, 1.1]}}}, "in_rev-vdW-DF2": {"apart": {"SiHCH3*": "Si to 2 Si and 2 Ti; H to 1 Ti", "SiCH3*": "Si to 4 Si and 2 Ti", "H*": "H to 1 Si"}, "along_the_path": {"before": {"eV_against_the_top_on_the_structures_mesh": -0.18, "parting_Si5–H6_Å": 1.66, "bonded": "Si to 3 Si and 2 Ti; H to 1 Ti"}, "top": {"eV_against_the_top_on_the_structures_mesh": 0.0, "parting_Si5–H6_Å": 2.17, "bonded": "Si to 4 Si and 2 Ti; H to 1 Ti"}, "after": {"eV_against_the_top_on_the_structures_mesh": -0.37, "parting_Si5–H6_Å": 3.71, "bonded": "Si to 4 Si and 2 Ti; H to 1 Si"}}, "at_the_top": {"bonds_to_the_slab_Å": {"Si5–Si(s)": [2.52, 2.72, 2.73, 2.92], "Si5–Ti(s)": [2.54, 2.77], "H6–Ti(s)": [1.81]}, "own_bonds_Å": {"C1–H2": 1.1, "C1–H3": 1.1, "C1–H4": 1.1, "C1–Si5": 1.89}, "bader_charge_e": -0.36, "bader_charges_e": {"C1": -0.71, "H2": 0.03, "H3": 0.03, "H4": 0.03, "Si5": 0.64, "H6": -0.39}, "work_function_eV": {"clean": 4.95, "with_it": 4.57}, "d_band_centre_of_the_bonded_atoms_when_clean_eV": 1.01, "largest_move_of_a_slab_atom_Å": 0.18, "wavenumbers_cm-1": "643i 48 109 116 150 195 240 592 680 745 756 1220 1392 1398 1432 2945 3028 3031", "structure_Å": "C1 0.00 0.00 2.62; H2 1.00 0.28 2.99; H3 -0.74 0.72 3.00; H4 -0.24 -1.00 2.99; Si5 -0.02 0.00 0.73; H6 -0.75 2.04 0.63; Si(s) -0.49 -0.88 -2.01; Ti(s) 2.00 -0.63 -1.06; Ti(s) -0.60 1.63 -1.12; Si(s) 0.28 -2.49 -0.32; Si(s) -2.26 -0.40 -0.35; Si(s) 1.89 1.83 0.05"}}, "run_times": ["a search for a fragment's poses with the learned potential PET-MAD (96 atoms): 191 s on 16 vCPUs (Intel Xeon).", "a search for a step's saddles with the learned potential PET-MAD (96 atoms): 1,670 s on 16 vCPUs (Intel Xeon).", "rev-vdW-DF2 search for a saddle and its ends in our DFT code, with the learned potential PET-MAD choosing the steps, 2 runs (96 atoms): 813 to 1,110 s each on 16 vCPUs (AMD EPYC, Intel Xeon).", "rev-vdW-DF2 relaxation of a slab in our DFT code (90 atoms): 52 s on 16 vCPUs (Intel Xeon).", "rev-vdW-DF2 single point on a slab in our DFT code, with a search for lower electronic states, 3 runs (90 to 96 atoms): 31 to 361 s each on 16 vCPUs (AMD EPYC, Intel Xeon).", "r²SCAN+rVV10 single point on a slab in our DFT code, with a search for lower electronic states, 2 runs (90 to 96 atoms): 119 to 167 s each on 16 vCPUs (AMD EPYC).", "optB88-vdW single point on a slab in our DFT code, with a search for lower electronic states, 2 runs (90 to 96 atoms): 33 to 59 s each on 16 vCPUs (AMD EPYC, Intel Xeon).", "RPBE single point on a slab in our DFT code, with a search for lower electronic states, 2 runs (90 to 96 atoms): 44 to 53 s each on 16 vCPUs (AMD EPYC).", "searches for saddles and their ends with a learned potential, and not DFT (96 atoms): 17 s on one shared H100.", "rev-vdW-DF2 force constants of an adsorbate by finite differences in our DFT code (96 atoms): 456 s on 16 vCPUs (AMD EPYC)."]}